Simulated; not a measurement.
{"formula": "InN", "space_group": "F-43m", "property": "shifts of the vibrations at Γ with pressure", "method": {"name": "harmonic modes at Γ, from force constants by perturbation theory in r²SCAN, in cells with 2% less and more volume, with the shape and atoms relaxed", "program": "The DFT code, with our own scripts for the modes and their slopes", "known_error": "In our only test on a metal, Sb, the slope was nearly twice the measured one, while in 14 insulators without moments, half of 62 measured slopes, all under 10 cm⁻¹ per GPa, were met within 0.4."}, "notes": ["A Grüneisen parameter is −d ln ν/d ln V, and a slope is that times the frequency over the bulk modulus, both at zero pressure and 0 K.", "In our tests on 20 non-magnetic metals in r²SCAN, 1.5 times the k-points along each axis changed the highest line's Grüneisen parameter by 3% or less in 18, and by 10 and 14% in the other two.", "In our tests, two codes' Grüneisen parameters differed by up to 0.15 for lines above 170 cm⁻¹, and mostly by up to 0.4 for those from 90 to 150, and none under 90 was compared.", "The k-points can move a metal's low modes far: in our tests a denser mesh raised one by half in one metal, and made a large imaginary one real in another."], "caution": "Some of these results are doubtful; see the notes after them.", "values": {"highest_mode_slope_cm-1_per_GPa": 5.3, "highest_mode_gruneisen_parameter": 1.61, "least_gruneisen_parameter_of_modes_from_50_cm-1": 1.61, "modes": [{"frequency_cm-1": 459, "symmetry": "T2", "allowed_in": "Raman and infrared", "gruneisen_parameter": 1.61, "slope_cm-1_per_GPa": 5.3, "kinetic_energy_and_motion": "N 89%"}], "bulk_modulus_GPa": 140}, "measured": ["Measured on InN (wurtzite, P63mc): bulk modulus 139 GPa (X-ray).", "Measured on InN (P63mc): bulk modulus 126 GPa (powder).", "Measured on InN (wurtzite, P63mc): bulk modulus 140 GPa (X-ray)."], "structure": {"cell": {"a": 4.999}, "sites": [["In", "4a", 0, 0, 0], ["N", "4c", 0.25, 0.25, 0.25]], "relaxed_in": "r²SCAN", "starting_structure": "a calculated one from the Open Quantum Materials Database"}, "ground_state": {"method": "r²SCAN", "program": "dft", "energy_above_hull_meV_per_atom": 13, "magnetic_order": "none"}, "notes_on_the_results": {"notes": ["If it's really a metal, free electrons largely hide the infrared lines.", "A separate calculation of its harmonic spectrum, by frozen waves, found no imaginary mode at its own wavevectors.", "The remaining notes are on the crystal's structure and ground state.", "The crystal lies 13 meV per atom above another structure of this formula, a measured one (COD 1010169) in space group P6_3mc.", "The ground state's bands, in r²SCAN, touch or overlap only slightly, and that functional can close a real gap."]}, "run_times": {"this_property": ["r²SCAN relaxation in a fixed cell, 3 runs (2 atoms, 19×19×19 k-mesh, 1 step): 7 to 10 s each on 4 vCPUs (AMD EPYC), summing to 25 s.", "r²SCAN DFPT Γ-point phonons with their ground state, 3 runs (2 atoms, 19×19×19 k-mesh): 33 to 36 s each on 16 vCPUs (AMD EPYC), summing to 1.7 min.", "Together these used 29 vCPU-minutes."]}}